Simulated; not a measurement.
{"material": "amorphous Hf₄₆Al₃₄La₂₀ oxide", "family": "amorphous high-κ oxides", "design": {"base": "Hf", "second": "La", "second_percent": 20, "third": "Al", "third_percent": 34, "fourth": null, "fourth_percent": 0, "nitrogen": 0}, "nominal_atomic_percent": {"Al": 12.45, "Hf": 16.85, "La": 7.33, "O": 63.37}, "method": "The learned potential PET-MAD-S 1.6 cooled 6 melts of about 101 atoms (starting temperature 4000 to 4500 K) at 88 to 98 K/ps, with its pressure corrected to DFT's, to 45% of their starting temperature, and then to 300 K in a few ps. r²SCAN+rVV10 then relaxed each glass's atoms and volume at 0 K. Springs kept the hot anions from pairing. So fast a quench leaves more disorder than a real glass has, and the composition may really crystallise or unmix. VASP then calculated the cells in r²SCAN+rVV10 at one k-point, without spin. A cell counts as relaxed if no force is over 0.15 eV/Å. A learned potential proposes how the ions follow a strain or a field, and directions in which it slides are pinned. That can leave one cell's modulus a fifth too high. The moduli are Voigt's averages, an upper bound. Neighbours are counted within 1.32 times the cation's usual distance to its three nearest anions, and their means are over the cations. The mean bond length averages each kind of bond's median. The formation energy is from the elements' crystals and molecules, whose runs had their own cutoff and k-meshes, with no correction. The electrons' responses are plain r²SCAN's. The spectrum is of independent electrons on a finer mesh, with the empty bands raised by HSE06's shift. Tauc's line is fitted where α is 30,000 to 200,000 per cm, and no gap is given where it ends well below the cells' lowest transitions. The index is at 633 nm, from ε∞ in a finite field, with that spectrum's dispersion.", "check_against_measurements": {"summary": "Against measurements on dense films and bulk glasses of oxides and oxynitrides, this method's mean error, and its root-mean-square error in a change, were: density 1% low and 5% (45 cases); Young's modulus 18% low and 21% (29 cases); index 1% high and 3% (34 cases); dielectric constant κ 3% low and 37% (76 cases); Tauc gap 13% low and 23% (31 cases, and 1 with no value). Over amorphous materials of all sorts, they were 1% high and 2% for 50 bond lengths, and 1% high and 13% for 53 coordination numbers. No formation energy or thermal conductivity was compared.", "properties": {"density": {"bar": "met", "least_change_taken_as_resolved": "12%"}, "Young's modulus": {"bar": "missed, with an error in a change of 21% (23% among films), against a bar of 11% and 64% for predicting no change", "least_change_taken_as_resolved": "26%"}, "refractive index": {"bar": "missed, with an error in a change of 4.1% among films, against a bar of 3.5% and 19% for predicting no change", "least_change_taken_as_resolved": "7%"}, "dielectric constant κ": {"bar": "missed, with an error in a change of 37% (45% among films), against a bar of 15% and 90% for predicting no change", "least_change_taken_as_resolved": "57%"}, "Tauc gap": {"bar": "missed, with an error in a change of 23%, against a bar of 9% and 39% for predicting no change", "least_change_taken_as_resolved": "26%"}, "mean bond length": {"bar": "missed, with an error in a change of 2.7% among films, against a bar of 2% and 22% for predicting no change", "least_change_taken_as_resolved": "4%"}, "mean coordination number": {"bar": "missed, with an error in a change of 13% (15% among films), against a bar of 10% and 69% for predicting no change", "least_change_taken_as_resolved": "17%"}}}, "density_g_per_cm3": {"mean": 6.994, "standard_error": 0.085, "cells": 6}, "youngs_modulus_gpa": {"mean": 124.116, "standard_error": 3.924, "cells": 6}, "refractive_index": {"mean": 1.978, "standard_error": 0.005, "cells": 4}, "static_dielectric_constant": {"mean": 18.434, "standard_error": 0.269, "cells": 4}, "tauc_gap_ev": {"mean": 5.691, "standard_error": 0.04, "cells": 4}, "mean_coordination": {"mean": 5.905, "standard_error": 0.073, "cells": 6}, "mean_bond_length_angstrom": {"mean": 2.124, "standard_error": 0.004, "cells": 6}, "formation_energy_ev_per_atom": {"mean": -3.587, "standard_error": 0.005, "cells": 6}, "reuss_lower_bound_on_youngs_modulus_gpa": 112.122, "neighbours": {"Al": {"O": {"number": 4.487, "median_distance_angstrom": 1.796}}, "Hf": {"O": {"number": 6.294, "median_distance_angstrom": 2.105}}, "La": {"O": {"number": 7.455, "median_distance_angstrom": 2.504}}, "O": {"Al": {"number": 0.888, "median_distance_angstrom": 1.796}, "Hf": {"number": 1.672, "median_distance_angstrom": 2.105}, "La": {"number": 0.854, "median_distance_angstrom": 2.504}}}, "spectrum": {"note": "Near and below the gap it includes the defect states that so fast a quench leaves.", "photon_energy_ev": [4.7, 5.2, 5.7, 6.2, 6.7, 7.2, 7.7, 8.2, 8.7], "epsilon_2": [0.0, 0.0, 0.044, 0.329, 1.187, 2.571, 3.707, 4.21, 4.45]}, "notes_on_the_results": {"remarks": ["HSE06's highest filled and lowest empty levels at Γ, which may be a defect's, lie 5.34, 5.55, 5.55, 5.37 eV apart in the cells. It puts the six levels on each side of the gap 1.16 eV further apart, on average, than r²SCAN does.", "Tauc's line is fitted to the cells' mean r²SCAN spectrum of independent electrons, raised by that much, where α is 30,000 to 200,000 cm⁻¹. α first reaches 10,000 cm⁻¹ at 5.85 eV and 100,000 cm⁻¹ at 6.50 eV.", "The cells' own indices are 1.985, 1.973, 1.987, 1.968, and those cells' mean density is 7.116 g/cm³."]}, "run_times": ["melt and quench on the learned potential PET-MAD-S 1.6 (with VASP's single points, to correct its pressure), 6 runs (101 atoms): 6,177 to 13,662 s each on 4 vCPUs (AMD EPYC, Intel Xeon).", "r²SCAN+rVV10 relaxation in VASP, 6 runs (101 atoms): 425 to 1,100 s each on 16 vCPUs (AMD EPYC, Intel Xeon).", "r²SCAN response to a field in VASP, 4 runs (101 atoms): 1,762 to 2,155 s each on 16 vCPUs (AMD EPYC, Intel Xeon).", "r²SCAN+rVV10 force constants in VASP, 4 runs (101 atoms): 920 to 1,215 s each on 16 vCPUs (AMD EPYC, Intel Xeon).", "r²SCAN+rVV10 elastic constants in VASP, 6 runs (101 atoms): 946 to 4,918 s each on 16 vCPUs (AMD EPYC, Intel Xeon).", "HSE06 levels in VASP, 4 runs (101 atoms): 208 to 373 s each on 16 vCPUs (AMD EPYC).", "r²SCAN optical spectrum in VASP, 4 runs (101 atoms): 671 to 1,055 s each on 16 vCPUs (AMD EPYC, Intel Xeon)."]}